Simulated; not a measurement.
{"title": "The resistivity that dilute Sn adds to Ag", "method": "Plane-wave PAW DFT in our DFT code, at 570 eV with a Fermi–Dirac smearing of 0.1 eV. In a small cell of 64 sites, r²SCAN relaxed each defect from one or more shaken starts with no symmetry, and the lowest end was searched for lower electronic and magnetic states in each functional but LAK, which is run without spin, and only where r²SCAN finds no moment. A moment that gains under 0.01 eV is dropped. That form, and up to two within 0.2 eV of it, were then relaxed with their symmetry held in a large cell of 216 sites at the crystal's own lattice, which chose between them. The resistivity is that of a lone defect in the infinite metal, to all orders in the large cell's self-consistent potential (on 4×4×4 k-points), and is averaged over its equivalent sites and orientations. One at.% is one defect for each 100 of the crystal's atoms. PBEsol, RPBE and LAK take the same structure, scaled to their own volume of the crystal. It's the cold, dilute limit, with no phonons, clusters or Kondo effect, and with no spin–orbit coupling unless that is named.", "our tests": "In our r²SCAN tests on about ten symmetric defects in six good metals, a denser mesh or a smearing of 0.04 eV changed the resistivity by at most 2%, and a cell of half the size by at most 4% (or 5% for one very weak scatterer). On 28 impurities' places, about twice as many fresh starts of the same kinds found nothing lower by more than about 0.01 eV, but other kinds of start often did. The functionals' spread is no bound on the error. Where H, B, C, N, O, F, P, S, Cl or Ar stands for a host atom, it was also searched from farther off that site. That found a lower form or pair at about one site in five, as their records say. Other guests had that search only in a few roomy hosts. About 600 of the searched sites also had a wider search in VASP, which led to a still lower form or pair at about 4% of them, so some of the rest probably have one too.", "lab check": "This method passed its lab check on elemental metals. The main method differed from the measured residual resistivities of 67 solutes and vacancies, in 12 elemental metals, by 30% on average, where our limit for passing is 35%. The 6 vacancies were off by a factor of 1.6 on average (5 too high), and the 12 solutes in cobalt by a factor of 1.6 on average (11 too low). The worst was a magnetic solute, too low by a factor of 4.9 in r²SCAN, but within a quarter in three other functionals. The main method differed from 6 less certain values, among them Ru's only two, by a factor of 2.3 on average. We found no measurement for Rh, Ir or a compound.", "host": {"formula": "Ag", "structure": "fcc", "space group": "Fm-3m (225)", "a, b and c in r²SCAN, Å": [4.105, 4.105, 4.105]}, "defects": [{"defect": "Sn on the Ag site", "the added resistivity in the dilute limit, in µΩ·cm per at.%, as a mean over directions": {"r²SCAN": 4.32, "PBEsol": 3.81, "RPBE": 4.42, "LAK": 5.53}, "the methods' range, as % of their mean": 38, "that resistivity from the small cell, in r²SCAN": {"relaxed": 4.49, "with the host's atoms left on their sites": 4.55}, "the relaxed defect, in r²SCAN": {"nearest atoms' distances from it, Å (and those of their sites in the perfect crystal)": ["12 Ag at 2.94 (2.90)"], "largest move of a host atom, Å": 0.04, "swelling of the crystal at a fixed number of sites, Å³, from the stress": 6.4, "Bader charge, e": 0.3}, "search": {"starts": 1}}], "series": ["The resistivity of Sn in place of an atom in conductors for wiring", "The resistivity of foreign atoms on the Ag site of Ag"], "structures, in r²SCAN": {"crystal": {"primitive vectors, Å": [[0.0, 2.0523, 2.0523], [2.0523, 0.0, 2.0523], [2.0523, 2.0523, 0.0]], "atoms, Å": ["Ag 0 0 0"], "supercell, in primitive vectors": [[6, 0, 0], [0, 6, 0], [0, 0, 6]]}, "Sn on the Ag site": {"place in the crystal, Å": [0.0, 0.0, 0.0], "nearest atoms, from there": ["Sn 0 0 0", "Ag 2.081 2.081 0", "Ag -2.081 -2.081 0", "Ag 2.081 0 2.081", "Ag 0 -2.081 2.081", "Ag -2.081 0 -2.081", "Ag 0 2.081 -2.081", "Ag 0 2.081 2.081", "Ag -2.081 0 2.081", "Ag -2.081 2.081 0", "Ag 0 -2.081 -2.081", "Ag 2.081 0 -2.081", "Ag 2.081 -2.081 0", "Ag 0 0 4.124", "Ag 0 4.124 0", "Ag -4.124 0 0", "Ag 4.124 0 0", "Ag 0 -4.124 0", "Ag 0 0 -4.124"]}}, "run_times": ["r²SCAN relaxation of the perfect crystal in our DFT code (1 atoms): 7 s on 8 vCPUs (AMD EPYC).", "r²SCAN relaxations from several starts, without symmetry, in our DFT code (64 atoms): 655 s on 16 vCPUs (Intel Xeon 6975P-C).", "r²SCAN search for lower electronic states in our DFT code (64 atoms): 779 s on 16 vCPUs (Intel Xeon).", "PBEsol stresses of the perfect crystal, for its volume, in our DFT code (1 atoms): 8 s on 8 vCPUs (AMD EPYC).", "PBEsol search for lower electronic states in our DFT code (64 atoms): 212 s on 16 vCPUs (Intel Xeon).", "RPBE stresses of the perfect crystal, for its volume, in our DFT code (1 atoms): 8 s on 8 vCPUs (AMD EPYC).", "RPBE search for lower electronic states in our DFT code (64 atoms): 178 s on 16 vCPUs (Intel Xeon).", "r²SCAN relaxation in our DFT code (216 atoms): 96 s on 16 vCPUs (AMD EPYC).", "r²SCAN residual resistivity in our DFT code, in which at least one calculation stopped for want of memory: 502 s on 16 vCPUs (Intel Xeon 6975P-C).", "r²SCAN residual resistivity in our DFT code (216 atoms): 24 s on one H100.", "PBEsol residual resistivity in our DFT code, in which at least one calculation stopped for want of memory: 470 s on 16 vCPUs (Intel Xeon 6975P-C).", "PBEsol residual resistivity in our DFT code (216 atoms): 24 s on one H100.", "RPBE residual resistivity in our DFT code, in which at least one calculation stopped for want of memory: 286 s on 16 vCPUs (Intel Xeon 6975P-C).", "RPBE residual resistivity in our DFT code (216 atoms): 22 s on one H100.", "LAK stresses of the perfect crystal, for its volume, in our DFT code (1 atoms): 7 s on 8 vCPUs (AMD EPYC).", "LAK residual resistivity in our DFT code, in which at least one calculation stopped for want of memory: 449 s on 16 vCPUs (Intel Xeon 6975P-C).", "LAK residual resistivity in our DFT code (216 atoms): 28 s on one H100.", "r²SCAN residual resistivity in our DFT code, 2 runs (64 atoms): 44 to 61 s each on 16 vCPUs (Intel Xeon, Intel Xeon 6975P-C).", "r²SCAN single point on the perfect supercell in our DFT code, 2 runs (64 to 216 atoms): 25 to 53 s each on 16 vCPUs (AMD EPYC, Intel Xeon).", "PBEsol single point on the perfect supercell in our DFT code (216 atoms): 50 s on 16 vCPUs (AMD EPYC).", "RPBE single point on the perfect supercell in our DFT code (216 atoms): 50 s on 16 vCPUs (AMD EPYC).", "r²SCAN stresses of the perfect crystal, for its volume, in our DFT code (1 atoms): 6 s on 8 vCPUs (AMD EPYC)."]}